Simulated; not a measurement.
{"formula": "NaNO2", "space_group": "Imm2", "property": "the elastic constants, and the bulk, shear and Young's moduli", "method": {"name": "small strains, starting from the crystal as relaxed in PBEsol", "program": "our DFT code", "run_in": "PBEsol", "as_run": ["Our DFT code strained the relaxed crystal, in PBEsol."], "by_quantity": ["bulk modulus: PBEsol, Hill's mean"], "in_general": "The cell is strained slightly along each independent direction, its atoms are relaxed, and the elastic constants are read from the stresses, in the ground state's own method and magnetic order. The moduli are Hill's means for a dense polycrystal at 0 K. They say how a perfect crystal gives at first, and nothing of when it yields or breaks. Our DFT code, VASP or ABINIT gives the forces and stresses, and our own scripts fit the constants to them. Outside our DFT code they also relax the atoms, and they correct VASP's stress for its cutoff."}, "notes": ["Our DFT code strained the relaxed crystal, in PBEsol."], "structure": {"cell": {"a": 3.562, "b": 5.412, "c": 5.527}, "sites": [["Na", "2a", 0, 0, 0], ["N", "2a", 0, 0, 0.4619], ["O", "4d", 0, 0.1955, 0.5852]], "relaxed_in": "PBEsol", "starting_structure": "a measured one from the Crystallography Open Database"}, "values": {"bulk_modulus_in_GPa": 26, "shear_modulus_in_GPa": 12, "Young's_modulus_in_GPa": 30}, "notes_on_the_results": {"notes": ["Elastic constants in GPa (atoms relaxed under strains of about 1%, x along a and y in the plane of a and b): C₁₁ = 30.7, C₁₂ = 19.1, C₁₃ = 11.2, C₂₂ = 65.5, C₂₃ = 13.7, C₃₃ = 63.9, C₄₄ = 12.5, C₅₅ = 5.0, C₆₆ = 10.1.", "A polycrystal, by Hill's mean: bulk modulus 25.9 GPa, shear modulus 11.6 GPa, Young's modulus 30.3 GPa, Poisson's ratio 0.31."]}, "run_times": {"this_calculation": ["Our DFT code, PBEsol relaxation in a fixed cell for the elastic constants, 6 runs (4 atoms, 320 k-points): from 6 s (5 steps) to 14 s (6 steps) on 4 vCPUs, summing to 50 s."]}}